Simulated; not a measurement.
{"formula": "FeH2Br5", "space_group": "P2_1/m", "property": "magnetic ground state among collinear orders", "method": {"name": "r²SCAN+U+rVV10 (U = 2.5 eV on Fe)", "program": "dft", "known_error": "On oxides and halides with a U in our tests, it told rightly whether a magnet has a net moment or is an antiferromagnet in 158 of 184, missed measured ordered moments by 0.3 μB on average, and gave an order to 10 of 11 that really have none. Its competing phases and elements may have used any of our builds. Put on one zero, their energies agreed within 0.13 meV per atom in nine of ten, but about one magnetic run in fifty ended in another state."}, "notes": ["The moments are spins alone, and a site's is that within a sphere whose radius is about 0.4 of its atom's shortest bond.", "A label such as Br3 counts that element's sites, in the structure's order.", "In our tests on five chlorides and bromides, the gap in r²SCAN with a U was up to 1.5 eV too narrow."], "caution": "Some of these results are doubtful; see the notes after them.", "structure": {"cell": {"a": 3.895, "b": 14.394, "c": 8.562, "beta": 103.79}, "sites": [["Fe", "2e", -0.1001, 0.25, 0.2816], ["H", "4f", 0.6014, 0.5904, 0.276], ["Br", "2e", 0.3068, 0.25, 0.1028], ["Br", "4f", 0.2809, 0.5757, 0.1562], ["Br", "4f", -0.0324, 0.1168, 0.4315]], "relaxed_in": "r²SCAN+U+rVV10 (U = 2.5 eV on Fe)", "starting_structure": "a calculated one from the Alexandria database"}, "values": {"magnetic_order": "antiferromagnetic", "kind_of_order_is_decided_in_this_method": true, "net_moment_μB_per_formula_unit": 0.0, "site_moments_μB": {"Fe": [3.82, -3.82], "Br3": [0.17, -0.17]}, "list_of_orders": [{"order": "the ground state's order (spins opposed in all of the Fe–Fe pairs at 3.90 Å, all at 8.14 Å and none at 8.48 Å)", "energy_meV_per_magnetic_atom": -53}, {"order": "spins opposed in all of the Fe–Fe pairs at 3.90 Å, all at 8.14 Å and all at 8.48 Å", "energy_meV_per_magnetic_atom": -53}, {"order": "spins opposed in all of the Fe–Fe pairs at 3.90 Å, half at 8.14 Å and all at 8.48 Å", "energy_meV_per_magnetic_atom": -50}, {"order": "spins opposed in all of the Fe–Fe pairs at 3.90 Å, half at 8.14 Å and none at 8.48 Å", "energy_meV_per_magnetic_atom": -50}, {"order": "parallel spins", "energy_meV_per_magnetic_atom": 0}]}, "ground_state": {"method": "r²SCAN+U+rVV10", "program": "dft", "energy_above_hull_meV_per_atom": 71}, "notes_on_the_results": {"notes": ["By their coarse meshes of k-points, the list's energies can be several meV off.", "The crystal's relaxation moved far from the starting structure.", "Spins are opposed in all of the Fe–Fe pairs at 3.89 Å. The spins form (101) layers 1.1 to 2.0 Å apart, two up and two down.", "This is the lowest state found from 18 collinear starts. The list's distances and energies, per Fe, are from rougher runs with fewer k-points, on the structure relaxed from parallel spins. With the two compared states relaxed and with the full k-points, this state lies 57 meV per Fe below parallel spins. The list leaves out further states, from −46 up."]}}